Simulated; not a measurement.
{"formula": "Y3Zr2TaN6", "space_group": "C2/m", "property": "electric field gradients and quadrupole couplings", "method": {"name": "r²SCAN", "program": "dft", "known_error": "In our tests on 74 crystals, 83 quadrupole couplings of various elements lay typically 10% from the measured ones, and within 25% four times in five, though small ones can be far off."}, "notes": ["The gradients are for atoms at rest. Vzz is the tensor's principal value of largest size. A coupling is the size of eQVzz/h, for the isotope's tabulated quadrupole moment Q (Stone, IAEA, INDC(NDS)-0833, 2021). A site's number counts its element's sites in the structure's order.", "Spin–orbit coupling is left out, which can move the gradients at and beside Ta. In our tests it moved some heavy elements' by next to nothing, and Bi's in Bi₂Se₃ by over half."], "caution": "Some of these results are doubtful; see the notes after them.", "values": {"sites": {"Y1": {"Vzz_1e21_V_per_m2": -4.11, "asymmetry": 0.83}, "Y2": {"Vzz_1e21_V_per_m2": -3.49, "asymmetry": 0.21}, "Zr": {"Vzz_1e21_V_per_m2": 0.95, "asymmetry": 0.13, "isotope": "91Zr", "quadrupole_coupling_size_MHz": 4.05, "highest_NQR_line_MHz": 1.21}, "Ta": {"Vzz_1e21_V_per_m2": -1.82, "asymmetry": 1.0, "isotope": "181Ta", "quadrupole_coupling_size_MHz": 139, "highest_NQR_line_MHz": 26.6}, "N1": {"Vzz_1e21_V_per_m2": 0.83, "asymmetry": 0.43, "Vzz_axis": "along its bonds to Ta and Y", "isotope": "14N", "quadrupole_coupling_size_MHz": 0.409, "highest_NQR_line_MHz": 0.35}, "N2": {"Vzz_1e21_V_per_m2": 0.8, "asymmetry": 0.35, "Vzz_axis": "along its bonds to Ta and Y", "isotope": "14N", "quadrupole_coupling_size_MHz": 0.394, "highest_NQR_line_MHz": 0.33}}}, "structure": {"cell": {"a": 5.7, "b": 9.87, "c": 5.778, "beta": 109.22}, "sites": [["Y", "2a", 0, 0, 0], ["Y", "4g", 0, 0.3326, 0], ["Zr", "4h", 0, 0.1668, 0.5], ["Ta", "2d", 0, 0.5, 0.5], ["N", "4i", 0.2508, 0, 0.7283], ["N", "8j", 0.2379, 0.3373, 0.726]], "relaxed_in": "r²SCAN", "starting_structure": "a calculated one from the Alexandria database"}, "ground_state": {"method": "r²SCAN", "program": "dft", "energy_above_hull_meV_per_atom": 45, "magnetic_order": "none"}, "notes_on_the_results": {"notes": ["By Löwdin's projections, N1's p orbital along the axis of Vzz holds 1.41 electrons, and the two across it 1.43 each on average; N2's p orbital along the axis of Vzz holds 1.41 electrons, and the two across it 1.43 each on average. These counts move charge from anions to cations, so they compare only between sites with like neighbours, and to about 0.03 electron. In our tests an imbalance of under 0.2 electron followed the gradient poorly.", "At Y1, Y2, Zr and Ta, a coarser mesh of k-points may change the gradient by up to a quarter, or by 0.04 × 10²¹ V/m² where it is small.", "Where the asymmetry is near 1, Vzz's sign and axis say little."]}, "run_times": {"this_property": ["r²SCAN single point with electric field gradients, 2 runs (12 atoms): 11 s (576 k-points) and 24 s (11×11×11 k-mesh) on 16 vCPUs.", "r²SCAN single point (12 atoms, 576 k-points): 13 s on 16 vCPUs (AMD EPYC).", "Together these used 13 vCPU-minutes."]}}